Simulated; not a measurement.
{"formula": "Ba2F5", "space_group": "Ibam", "property": "band gap", "method": {"name": "HSE06, without phonons or spin–orbit coupling", "program": "dft", "known_error": "In our tests HSE06 and r²SCAN disagreed on which magnets are half-metals, as on Co₂MnSi and Co₂FeSi, and we have no test of one spin's gap against measurement."}, "notes": ["HSE06 exaggerates a metal's splitting of the spins, and can make a half-metal of one that really has no such gap, or no moments.", "The calculation keeps the crystal's symmetry, so it could miss a gap that needs orbitals or charges to order, or atoms to pair.", "The remaining notes are on the crystal's structure and ground state.", "Without a U, r²SCAN can turn an insulating oxide or halide with moments into a metal.", "r²SCAN can give a metal moments that are too large, or that the real one lacks, and can choose the wrong order."], "caution": "The crystal's structure or ground state is in some doubt; see the notes after the results.", "structure": {"cell": {"a": 6.994, "b": 13.759, "c": 4.93}, "sites": [["Ba", "8j", 0.231, 0.3824, 0], ["F", "4a", 0, 0, 0.25], ["F", "8g", 0, 0.2369, 0.25], ["F", "8j", 0.1428, 0.5748, 0]], "relaxed_in": "r²SCAN", "starting_structure": "a calculated one from the Alexandria database"}, "values": {"band_gap_eV": 0.0, "gap_of_one_spin_eV": 9.57, "sizes_of_the_largest_moments_within_atomic_spheres_μB": {"F": 0.37}}, "ground_state": {"method": "r²SCAN", "program": "dft", "energy_above_hull_meV_per_atom": 19, "band_gap_eV": 0.0, "magnetic_order": "ferromagnetic", "kind_of_order_is_decided_in_this_method": false}, "notes_on_the_results": {"notes": ["It is a half-metal in HSE06: the majority spin has a gap of 9.57 eV, with the Fermi level about 1.2 eV above the gap's lower edge.", "In r²SCAN it is a half-metal too.", "The remaining notes are on the crystal's structure and ground state.", "The magnetic order is undecided, since the lowest states are too close to rank with confidence."]}, "run_times": {"this_property": ["HSE06 single point with band energies (14 atoms, 72 k-points, bands at 5 k-points, spin-polarised): 7.0 min on 16 vCPUs (AMD EPYC)."]}}